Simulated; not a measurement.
{"formula": "LaCuCl4", "space_group": "I4_1/amd", "property": "orbital make-up of the electronic states", "method": {"name": "r²SCAN+rVV10, with Löwdin's projections of the states", "program": "our DFT code", "known_error": "In our tests on 61 crystals, our DFT code and VASP agreed within 0.05 eV on a centre and 1 point on a share nine times in ten, but another choice of orbitals often changes a share by 10 to 60% of itself, and typically moves a centre by 0.1 eV, or by 0.3 for an early metal's d and 0.7 for a metal's p."}, "notes": ["Our DFT code projects the states on free atoms' orbitals, made orthogonal by Löwdin's method, and our own script averages over energy, so counts and shares are approximate.", "A shell's centre is the mean energy of the middle 80% of its filled states, over all its element's atoms, and its marks are the means around their 10% and 90% points. Its count includes its share of the bonds, so a formally empty shell has one too.", "Energies are from the valence-band top, and states are counted down to −12 eV, or −17 for La 5d and Cl 3p. A shell may have gaps between its marks, so its centre is a mean and needn't be a level. Weight in a distant band can pull a mark far out, and the centre too.", "The shares of the highest filled and the lowest empty state are means over any states that are degenerate with them. Those within 0.3 eV can differ, since a flatter band nearby can outweigh that state.", "The rest of the states lies in shells that aren't named, such as most elements' outer s, or in no orbital, as between the atoms. Most metals' empty p shells aren't projected on, so their neighbours' counts and shares take in part of that weight.", "The d shell of La is wide enough to take in part of the neighbours' states, so its weight in the filled states can be too high.", "The f shell of La is empty in the free atom, so its count is mixed in from other states, and its weight in the filled states depends much on the projection.", "r²SCAN puts the empty f levels of La too low, so their share of the lowest empty states can be too high.", "The remaining notes are on the crystal's structure and ground state.", "r²SCAN binds monovalent Cu in halides too weakly against divalent Cu and the metal, by 0.3 to 0.5 eV for each Cu atom in our tests against measurement. So it makes the real CuCl, CuBr and CuI unstable, and halides with less Cu too stable.", "r²SCAN+rVV10 puts Cu's and Ag's filled d levels too high, so such a compound's gap is typically 1 to 2 eV too narrow, and can close."], "structure": {"origin_choice": 2, "cell": {"a": 8.893, "c": 8.12}, "sites": [["La", "4a", 0, 0.75, 0.125], ["Cu", "4b", 0, 0.25, 0.375], ["Cl", "16h", 0, 0.0628, 0.1856]], "relaxed_in": "r²SCAN+rVV10", "starting_structure": "a calculated one from the Alexandria database"}, "values": {"filled_shells": {"La 5d": {"electrons_per_atom": 1.5, "centre_eV": null, "lower_mark_eV": null, "upper_mark_eV": -2.3}, "La 4f": {"electrons_per_atom": 0.2, "centre_eV": -3.02, "lower_mark_eV": -4.7, "upper_mark_eV": -0.2}, "Cu 3d": {"electrons_per_atom": 9.8, "centre_eV": -0.56, "lower_mark_eV": -2.9, "upper_mark_eV": -0.1}, "Cl 3p": {"electrons_per_atom": 5.5, "centre_eV": -3.97, "lower_mark_eV": -5.3, "upper_mark_eV": -2.6}}, "shares_within_0.3_eV_of_the_valence_band_top_percent": {"Cu 3d": 79, "Cl 3p": 16, "La 5d": 1, "La 4f": 1, "the rest": 3}, "shares_within_0.3_eV_of_the_conduction_band_bottom_percent": {"La 4f": 96, "La 5d": 2, "Cl 3p": 1, "the rest": 1}, "shares_of_the_highest_filled_state_percent": {"Cu 3d": 76, "Cl 3p": 20, "La 4f": 1, "the rest": 2}, "shares_of_the_lowest_empty_state_percent": {"La 4f": 96, "La 5d": 1, "the rest": 2}}, "ground_state": {"method": "r²SCAN+rVV10", "program": "our DFT code", "energy_above_hull_meV_per_atom": 82, "magnetic_order": "none"}, "notes_on_the_results": {"notes": ["Part of La 5d lies far down, among the s bands, which pull its lower mark down to −15.9 eV, and can pull its centre too, which comes out at −5.65 eV, so neither is given as a value."]}, "run_times": {"this_property": ["Our DFT code, r²SCAN+rVV10 single point with density of states (12 atoms, 5×5×5 k-mesh, 10×10×10 k-mesh for the density of states): 23 s on 16 vCPUs (Intel Xeon)."]}}